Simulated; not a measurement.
{"formula": "BaSrIn6", "space_group": "Pmm2", "property": "relaxed structure and formation energy", "method": {"name": "r²SCAN", "program": "dft", "known_error": "On alloys and other crystals with few anions or none in our tests, it missed measured formation enthalpies by 0.05 eV per atom and volumes by 1.5% on average. Its competing phases and elements may have used any of our builds. Put on one zero, their energies agreed within 0.13 meV per atom in nine of ten, but about one magnetic run in fifty ended in another state."}, "notes": ["A learned potential took the relaxation's first steps, and DFT finished it. No distortion of lower symmetry was looked for, except any that an order of spins or orbitals brings, so the crystal may be unstable against one.", "The hull is built from a list of measured and predicted phases of these elements, in the same method. Most of those were relaxed by a learned potential and then loosely by DFT, which in a few left the potential's cell as it was.", "The states at the Fermi level are averaged over about 0.1 eV.", "A label such as In1 counts that element's sites, in the structure's order.", "The formation energy is relative to bcc Ba, fcc Sr (ferromagnetic in r²SCAN, unlike the real metal; the moments lower that metal by about 8 meV per Sr atom) and tetragonal In.", "Our list of phases has no other structure of this formula, so none was compared."], "values": {"formation_energy_eV_per_atom": -0.458, "energy_above_hull_meV_per_atom": 96, "cohesive_energy_eV_per_atom": 2.74, "band_gap_eV": 0.0, "states_at_fermi_level_per_eV_per_atom": 0.37, "unenhanced_sommerfeld_coefficient_mJ_per_K2_per_mol_of_atoms": 0.87, "density_g_per_cm3": 6.24, "volume_Å3_per_atom": 30.42, "magnetic_order": "none", "dimensions_of_bonding": 3, "is_polar": true, "nearest_neighbours_Å": {"In–In": 3.12, "Sr–In": 3.55, "Ba–In": 3.57}, "neighbours": {"Ba": "10 In (6 at 3.57, 2 at 3.59 and 2 at 3.82 Å)", "Sr": "10 In at 3.55 to 3.82 Å", "In1": "6 In (4 at 3.13 and 2 at 3.16 Å), 2 Sr at 3.57 Å and 2 Ba at 3.59 Å", "In2": "6 In (4 at 3.14 and 2 at 3.16 Å), 2 Ba at 3.57 Å and 2 Sr at 3.59 Å", "In3": "7 In (6 at 3.12 to 3.16 and 1 at 3.60 Å), 2 Sr at 3.55 Å and 1 Ba at 3.82 Å", "In4": "7 In at 3.13 to 3.55 Å, 2 Ba at 3.57 Å and 1 Sr at 3.82 Å"}, "lowest_mixture_of_other_formulas": [{"formula": "BaIn4", "space_group": "I4/mmm", "share_of_atoms": 0.625, "formation_energy_eV_per_atom": -0.513, "structure_is_from": "the Materials Project"}, {"formula": "SrIn2", "space_group": "P6_3/mmc", "share_of_atoms": 0.375, "formation_energy_eV_per_atom": -0.621, "structure_is_from": "the Materials Project"}], "energy_above_that_mixture_meV_per_atom": 96}, "structure": {"cell": {"a": 4.911, "b": 6.72, "c": 7.374}, "sites": [["Ba", "1a", 0, 0, 0], ["Sr", "1d", 0.5, 0.5, 0.1805], ["In", "1b", 0, 0.5, 0.8288], ["In", "1c", 0.5, 0, 0.3511], ["In", "2g", 0, 0.268, 0.4566], ["In", "2h", 0.5, 0.2362, 0.7219]], "relaxed_in": "r²SCAN", "before_relaxation": {"source": "a calculated one from the Alexandria database", "space_group": "Pmm2", "cell": {"a": 5.08, "b": 6.865, "c": 7.107}, "sites": [["Ba", "1a", 0, 0, 0], ["Sr", "1d", 0.5, 0.5, 0.2057], ["In", "1b", 0, 0.5, 0.8503], ["In", "1c", 0.5, 0, 0.3592], ["In", "2g", 0, 0.2628, 0.4654], ["In", "2h", 0.5, 0.2478, 0.7372]]}}, "notes_on_the_results": {"notes": ["No moments survive from a start with parallel spins."]}, "run_times": {"relaxation_and_ground_state": ["The learned potential PET-MAD, first guess at the structure, which DFT may not use (8 atoms): 12 s on 4 vCPUs (AMD EPYC).", "r²SCAN single point, 4 runs (8 atoms): from 11 s (144 k-points, light settings) to 24 s (144 k-points, spin-polarised, light settings) on 4 vCPUs (AMD EPYC), summing to 67 s.", "r²SCAN relaxation, 2 runs (8 atoms): 12 s (160 k-points, 6 steps) and 17 s (350 k-points, 5 steps) on 16 vCPUs.", "r²SCAN single point with band energies (8 atoms, 200 k-points, bands at 176 k-points): 10 s on 16 vCPUs (AMD EPYC).", "Together these used 16 vCPU-minutes."]}}